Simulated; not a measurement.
{"fragment": "CH2CNHC", "formula": "C3H3N", "face": "Ru(0001)", "about": "Part of a network of reactions for the thermal atomic layer deposition of Ru on itself. The slab was cut from the crystal at rev-vdW-DF2's lattice (a = 2.711, c = 4.276 Å), and is 6.4 Å thick, with its lowest 50% of atoms held. In rev-vdW-DF2's tests of this slab with Cl, CO and an adatom, a finer k-mesh than the energies' moved an energy of adsorption by up to 0.01 eV (0.5%), a wider cell (where the site was the same) by 0.01 eV (0.6%), and more held layers by 0.07 eV (3.3%), where the percentages are of those energies' mean size.", "method": "Plane-wave PAW DFT. rev-vdW-DF2 made the structures and vibrations, from starts that learned potentials proposed, and r²SCAN+rVV10, optB88-vdW and RPBE are single points on those structures. optB88-vdW is close kin to rev-vdW-DF2, so their agreement shows little, and RPBE has no dispersion, so it binds large fragments too weakly. A star marks what is adsorbed. Each fragment is alone in its cell on a clean face, where a film that grows is crowded and rough. Energies are electronic, with no zero-point energy unless they say so. The slab is Ru64, with its lowest 32 atoms held, in a cell of 1.02 nm² by 22.5 Å, with a dipole correction. Its k-mesh is 2×2 shifted for structures and 3×3 shifted for energies, which are extrapolated from a Gaussian smearing of 0.2 eV. Each energy had a search for lower electronic states. rev-vdW-DF2's also tested for a magnet, and the other methods have spin only where it found one. Free molecules and solids were relaxed in rev-vdW-DF2 too, in cells and meshes of their own, and each method has one cutoff for them and the slab. Atoms count as bonded within 1.22 times the sum of their covalent radii plus 0.1 Å, and hollows of different stacking aren't told apart. Wavenumbers are with the slab held still, so by the reduced mass the stretch of a bond to one of its atoms is too low, by up to about half where that atom is much the lighter.", "search": "The learned potential PET-MAD relaxed 56 starts, which were made by docking it at random sites. It then tried 32 changes to the lowest. Another learned potential relaxed 96 more starts. DFT relaxed 4 of the proposed structures.", "known_errors": ["Against 9 binding energies of H, O and small molecules on Ru, Rh and Ir, derived from measurements, the mean absolute error was 0.33 eV (29% of the mean size) in rev-vdW-DF2, 0.49 (43%) in r²SCAN+rVV10, 0.33 (29%) in optB88-vdW and 0.29 (25%) in RPBE. In rev-vdW-DF2, all of them were too strong. RPBE's error is mostly that of NH₃ and two alkanes, which it binds too weakly or not at all. In rev-vdW-DF2, 7 differences between them of over 0.2 eV (0.61 on average) were 25% off, and 100% had the right sign. So rev-vdW-DF2 missed our pass mark (0.2 eV and 25%, with differences under 50% off and 85% right in sign). Trends between faces are barely tested. No measured case had a halogen, a precursor or a large ligand, or was on Mo or a compound.", "A random 75 early fragments were searched again, about three times as hard and from another seed. In rev-vdW-DF2 that found a state over 0.1 eV lower (3% of a mean formation energy) in 6 of them, by at most 0.8 eV. The larger ones among them had had about 50 to 65 starts on PET-MAD, where later ones have 112."], "first_starts_that_became_something_else_on_PET-MAD": {"CH2C* + CNH*": 4, "CH2C(C)NH*": 1, "CH2CNC* + H*": 1}, "formation_energy_eV": {"reaction": "3 CH4(g) + NH3(g) → CH2CNHC* + 6 H2(g)", "rev-vdW-DF2": 3.07, "r²SCAN+rVV10": 3.4, "optB88-vdW": 3.22, "RPBE": 4.68, "range": "1.61 eV, 45% of their mean size (0.33 eV without RPBE)", "signs": "agree"}, "in_rev-vdW-DF2": {"bonded": "C to 3 Ru (×2); N to 1 Ru; C to 1 Ru", "bonds_to_the_slab_Å": {"C1–Ru(s)": [1.98, 2.04, 2.07], "N2–Ru(s)": [2.17], "C4–Ru(s)": [2.06, 2.34, 2.52], "C5–Ru(s)": [2.22]}, "own_bonds_Å": {"C1–N2": 1.43, "N2–H3": 1.03, "N2–C4": 1.43, "C4–C5": 1.44, "C5–H6": 1.09, "C5–H7": 1.1}, "bader_charge_e": -0.8, "bader_charges_e": {"C1": -0.15, "N2": -1.05, "H3": 0.41, "C4": 0.08, "C5": -0.15, "H6": 0.05, "H7": 0.02}, "work_function_eV": {"clean": 5.3, "with_it": 4.66}, "d_band_centre_of_the_bonded_atoms_when_clean_eV": -1.46, "largest_move_of_a_slab_atom_Å": 0.14, "wavenumbers_cm-1": "179 220 290 342 426 443 462 545 626 634 694 863 885 1008 1084 1169 1322 1405 2953 3055 3314", "poses_and_their_eV_above_it_on_the_structures_mesh": [["C to 3 Ru (×2); N to 1 Ru; C to 1 Ru", 0.0], ["C to 3 Ru (×2); N to 1 Ru; C to 1 Ru", 0.31], ["C to 3 Ru; N to 1 Ru; C to 2 Ru; C to 1 Ru", 0.37]], "structure_Å": "C1 0.00 0.00 1.23; N2 -1.13 -0.31 2.04; H3 -1.07 -1.04 2.76; C4 -2.42 0.22 1.68; C5 -3.58 -0.44 2.21; H6 -4.40 0.20 2.54; H7 -3.43 -1.33 2.85; Ru(s) -1.33 -0.96 -0.03; Ru(s) 0.07 1.59 0.05; Ru(s) 1.44 -0.91 0.12; Ru(s) -2.63 1.49 0.07; Ru(s) -4.01 -0.88 0.08"}, "run_times": ["a search for a fragment's poses with the learned potential PET-MAD (71 atoms): 188 s on 16 vCPUs (AMD EPYC).", "relaxations with a learned potential, and not DFT (71 atoms): 20 s on one shared H100.", "rev-vdW-DF2 relaxation of a slab, 5 runs (64 to 71 atoms): 29 to 141 s each on 16 vCPUs (AMD EPYC).", "rev-vdW-DF2 single point on a slab, with a search for lower electronic states, 3 runs (64 to 71 atoms): 16 to 310 s each on 16 vCPUs (AMD EPYC).", "r²SCAN+rVV10 single point on a slab, with a search for lower electronic states, 2 runs (64 to 71 atoms): 129 to 130 s each on 16 vCPUs (AMD EPYC).", "optB88-vdW single point on a slab, with a search for lower electronic states, 2 runs (64 to 71 atoms): 32 to 46 s each on 16 vCPUs (AMD EPYC).", "RPBE single point on a slab, with a search for lower electronic states, 2 runs (64 to 71 atoms): 24 to 43 s each on 16 vCPUs (AMD EPYC).", "rev-vdW-DF2 force constants of an adsorbate by finite differences in the DFT code, 2 runs (71 atoms): 210 to 299 s each on 16 vCPUs (AMD EPYC)."]}